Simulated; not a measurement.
{"formula": "Li4SrP2", "space_group": "R-3m", "property": "point defect", "of": {"defect": "Sr vacancy"}, "method": {"name": "r²SCAN supercell at one k-point, searched from several starting structures in PBEsol, corrected for its size, and set against HSE06's band edges", "program": "VASP 6.6.1, with our DFT code for the band edges and the permittivity, and pydefect 0.10.1 for the correction"}, "notes": ["Charges from +4 to −2 were calculated, in a supercell of 49 atoms whose images lie 10.2 Å apart. There, at one mean-value k-point, away from Γ, VASP relaxed 21 defect structures with PBEsol, and then, with r²SCAN, the best at each charge that the defect held. A relaxation stops, often at its first step in the second functional, once it is predicted to gain under 4 meV more in the first or 8 meV in the second, and that gain is counted. One that runs out of steps may have up to 50 meV left. The size correction (after Kumagai and Oba) uses a static permittivity of 13.2 to 17.6 by axis.", "Aligned by the mean electrostatic potential, HSE06's valence-band top lies 0.31 eV below r²SCAN's, and its conduction-band bottom 0.04 eV below r²SCAN's, whose gap is 1.38 eV with the supercell's settings. Unless it is said below, a deep level stays put while those edges move, so its depth changes by that edge's shift.", "The remaining notes are on the crystal's structure and ground state.", "The gap in r²SCAN is typically 20 to 30% too narrow, by our tests."], "caution": "Some of these results are doubtful; see the notes after them.", "values": {"host_band_gap_eV": 1.65, "stable_charges": [2, 0, -2], "further_charges_may_be_stable": true, "transition_levels": [{"charges": "+2/0", "above_valence_band_eV": 0.26, "below_conduction_band_eV": 1.39}, {"charges": "0/-2", "above_valence_band_eV": 0.28, "below_conduction_band_eV": 1.37}], "formation_energy_with_fermi_level_at_valence_band_top_eV": {"+3": 2.78, "+2": 2.28, "+1": 2.61, "0": 2.8, "-2": 3.36}, "formation_energy_with_fermi_level_in_mid_gap_eV": 1.71, "growth_for_these_energies": {"favours_the_defect": "most", "chemical_potentials_from_elements_at_0_K_eV": {"Sr": -2.2}, "in_equilibrium_with": ["solid Li₃P from the Materials Project", "solid Li₂SrP₂ from OQMD"]}, "opposite_growth": {"chemical_potentials_from_elements_at_0_K_eV": {"Sr": -0.18}, "in_equilibrium_with": ["elemental Li", "solid LiSrP from the Materials Project"], "adds_to_formation_energy_eV": 2.02}}, "structure": {"cell": {"a": 4.284, "c": 23.526}, "sites": [["Li", "6c", 0, 0, 0.1377], ["Li", "6c", 0, 0, 0.4298], ["Sr", "3a", 0, 0, 0], ["P", "6c", 0, 0, 0.2458]], "relaxed_in": "r²SCAN", "starting_structure": "a calculated one from the Materials Project"}, "ground_state": {"method": "r²SCAN", "program": "our DFT code", "energy_above_hull_meV_per_atom": 0, "magnetic_order": "none"}, "notes_on_the_results": {"notes": ["The level (+2/0) takes more than one electron at once, but there the charge +1 lies 0.07 eV higher, so near that a negative U isn't shown. The level (0/−2) takes more than one electron at once (negative U), and there the charge −1 lies 0.10 eV higher by a hydrogen-like estimate.", "At a charge of −2, its 6 nearest P (at first 3.22 Å away) move about 0.1 Å outwards, and its 8 nearest Li (at first 3.24 to 3.36 Å away) move by up to 0.4 Å inwards. At a charge of 0, one P atom nearby moves 3.2 Å, into the empty site, and then has 1 P at 2.24 Å and 5 Li at 2.45 to 2.59 Å. At a charge of +2, one P atom nearby moves 2.8 Å, into the empty site, and then has 2 P at 2.29 Å and 3 Li at 2.39 to 2.71 Å.", "At a charge of +2 the defect can capture an electron from the conduction-band bottom, which frees 1.32 eV. Its luminescence isn't settled, since the defect has no clear centre, which the size correction needs for a change of charge with the atoms held, so these numbers are only for information. The atoms then move, by 10.0 amu^½ Å in mass-weighted distance, and give 0.80 eV to phonons, so the emission peaks at 0.52 eV. Of that relaxation, 0.18 eV is the correction for the cell's size, mostly for the ions' polarisation beyond it. The motion and its forces are only those within the cell. By the forces that set off that motion, the phonons' mean energy is 22 meV, and so the Huang–Rhys factor is 36. That makes the band 0.32 eV wide at half its height in the cold, and 0.49 eV at 300 K. The two states' parabolas cross 0.08 eV up, which is the classical barrier to capture without light. Any error in HSE06's gap passes into these energies. This capture is at the level (+2/+1), 0.33 eV above the valence-band top and 1.32 eV below the conduction-band bottom. That isn't among the levels above, since the state at a charge of +1 misses being stable by 0.07 eV where it comes nearest. In that state, with one unpaired electron and 68% of the atoms' spin on three P, one P atom nearby moves 3.2 Å, into the empty site, and then has 1 P at 2.16 Å and 4 Li at 2.50 to 2.56 Å. Stiff modes rule the phonons' mean energy, so the Huang–Rhys factor is a lower bound. In our tests in GaN, this method's emission peaks were 0.15 to 0.9 eV too low.", "At a charge of +4 and 0 at least one starting structure didn't settle, or rearranged the whole cell, and is left out. At a charge of 0 or above, the vacancy's holes can bond the anions around it in many ways. So further starting structures brought those anions together, or moved one towards the empty site. The most promising new structures, if any, were also relaxed in r²SCAN, and count where it finds them clearly lower. A still lower one isn't ruled out. That near the valence-band top, and at so high a charge, (+2/0) may not lie in the gap at all, given the error of the correction for the cell's size.", "Where this defect's charge is +4, +3 or +2, an atom has left its site, or a carrier lies some way off, so the defect has no clear centre. The size correction's point charge is then put at whichever of several places, among the defect's parts, makes the correction largest. One point charge describes so extended a defect only roughly, so those energies and their levels are less sure.", "With the Fermi level at the valence-band top, the formation energy is 4.00 eV at a charge of +4. By these runs that charge is never stable, and in a larger cell the defect may not keep it.", "At a charge of +3, where it isn't stable, the last carriers may be the band's own, which only so small a cell holds near the defect. The level (+2/0) lies inside r²SCAN's own valence band, and would leave the gap if it moved with that edge to HSE06's. At a charge of 0 and +2 it has in effect become P on Sr's site beside a vacancy of P. No barrier to that change was calculated, so a plain vacancy may persist, with other levels. Only the nearest neighbours are listed, so longer bonds may be left out."], "on_the_method": {"known_error": "This sort of defect wasn't checked systematically, but donors' levels deeper than 0.1 eV were 0.4 eV from measured ones on average, and anion vacancies' 0.6 eV; formation energies were 0.5 eV off for Schottky and Frenkel pairs, nearly all in halides, and a like calculation of neutral oxygen vacancies was 0.8 eV off."}}, "run_times": {"this_property": ["Our DFT code, r²SCAN single point (7 atoms, 81 k-points): 5 s on 4 vCPUs (AMD EPYC).", "Our DFT code, HSE06 single point with band energies (7 atoms, 196 k-points, bands at 1 k-point): 28 s on 16 vCPUs (Intel Xeon).", "Our DFT code, r²SCAN single point with band energies (7 atoms, 196 k-points, bands at 4 k-points): 3 s on 4 vCPUs (AMD EPYC).", "Our DFT code, r²SCAN DFPT Γ-point phonons, permittivity and Born charges with their ground state (7 atoms, 196 k-points, further k-points of its own for the field's response): 18 s on 16 vCPUs (AMD EPYC).", "pydefect, finite-size charge corrections, 25 runs: 2 to 7 s each on 4 vCPUs, summing to 64 s.", "Its runs, timed or not, include those on the perfect crystal, and any on an element, but not those behind its hull of competing phases."]}}